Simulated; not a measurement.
{"formula": "Ca2Pd4Ga5", "space_group": "Fmmm", "property": "plasma frequency and Fermi velocity", "method": {"name": "r²SCAN", "program": "The DFT code and BoltzTraP2 26.3.1", "known_error": "In our tests on 28 metals, its plasma frequencies missed the measured ones by 13% in the median and were mostly too high, most of all in the magnets Fe and FeSn, at 1.7 and 2.6 times the measured."}, "notes": ["BoltzTraP2 interpolated the bands from 1151 irreducible k-points. The sums over the Fermi surface are at 300 K, without spin–orbit coupling. The plasma frequency is Drude's, unscreened. All electrons are taken to have one mean free path λ, which isn't calculated. Correlations that make electrons heavier are left out."], "structure": {"cell": {"a": 5.4, "b": 9.273, "c": 16.285}, "sites": [["Ca", "8i", 0, 0, 0.364], ["Pd", "16m", 0, 0.1621, 0.1281], ["Ga", "4a", 0, 0, 0], ["Ga", "8e", 0.25, 0.25, 0], ["Ga", "8f", 0.25, 0.25, 0.25]], "relaxed_in": "r²SCAN", "starting_structure": "a calculated one from the Alexandria database"}, "values": {"plasma_frequency_eV": 4.3, "rms_fermi_velocity_1e5_m_per_s": 5.75, "resistivity_times_mean_free_path_1e-16_ohm_m2": 16.5, "lowest_plasma_frequency_eV": 3.79, "highest_plasma_frequency_eV": 4.58, "resistivity_times_mean_free_path_along_best_axis_1e-16_ohm_m2": 15.0, "resistivity_times_mean_free_path_along_worst_axis_1e-16_ohm_m2": 19.9}, "ground_state": {"method": "r²SCAN", "program": "dft", "energy_above_hull_meV_per_atom": 62, "magnetic_order": "none"}, "notes_on_the_results": {"notes": ["The plasma frequency is 4.58 eV along a, 4.49 along c and 3.79 along b, with a root mean square of 4.30. On their own k-mesh, these sums have 0.40 states per eV and atom at the Fermi level.", "The resistivity times λ is 15.0 × 10⁻¹⁶ Ω m² along a, 15.5 along c and 19.9 along b, with a harmonic mean of 16.5."]}, "run_times": {"this_property": ["r²SCAN single point with band energies, 7 runs (11 atoms, 240 k-points): from 13 s (bands at 176 k-points) to 31 s (bands at 1,151 k-points) on 16 vCPUs, summing to 2.2 min.", "BoltzTraP2, band interpolation and Boltzmann transport, 4 runs (11 atoms, 5 bands): from 6 s (72 irreducible k-points) to 14 s (1,151 irreducible k-points) on 4 vCPUs (AMD EPYC), summing to 40 s.", "Together these used 37 vCPU-minutes."]}}